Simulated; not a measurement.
{"formula": "C10H18N8O14U", "space_group": "P-1", "property": "electric field gradients and quadrupole couplings", "method": {"name": "r²SCAN+rVV10", "program": "dft", "known_error": "In our tests on 74 crystals, 83 quadrupole couplings of various elements lay typically 10% from the measured ones, and within 25% four times in five, though small ones can be far off."}, "notes": ["The gradients are for atoms at rest. Vzz is the tensor's principal value of largest size. A coupling is the size of eQVzz/h, for the isotope's tabulated quadrupole moment Q (Stone, IAEA, INDC(NDS)-0833, 2021). A site's number counts its element's sites in the structure's order. The gradients are calculated with harder PAW data than usual, which can change the gradients at elements other than U by about a tenth.", "Spin–orbit coupling is left out, which can move the gradients at and beside U. In our tests it moved some heavy elements' by next to nothing, and Bi's in Bi₂Se₃ by over half.", "Our tests had no ²H, and no ¹⁴N in a molecule. Where water or a CH₃, NH₃ or NH₄ group turns, a measured coupling is an average, and can be far smaller.", "The remaining notes are on the crystal's structure and ground state.", "In a crystal of molecules, the gap in r²SCAN+rVV10 was typically 35 to 45% narrower than by G₀W₀ in our tests.", "With spin–orbit coupling a gap in r²SCAN+rVV10 is usually too narrow, so it needn't be nearer the real one than the gap without."], "caution": "Some of these results are doubtful; see the notes after them.", "structure": {"cell": {"a": 7.981, "b": 8.262, "c": 8.458, "alpha": 91.32, "beta": 98.99, "gamma": 111.52}, "sites": [["U", "1a", 0, 0, 0], ["C", "2i", 0.027, 0.5907, 0.3], ["C", "2i", 0.0428, 0.2536, 0.5255], ["C", "2i", 0.2013, 0.3592, 0.6212], ["C", "2i", 0.2793, 0.5788, 0.8602], ["C", "2i", 0.2921, 0.812, 0.477], ["O", "2i", 0.0906, 0.8951, 0.1508], ["O", "2i", 0.1325, 0.2806, 0.1563], ["O", "2i", 0.2011, 0.9391, 0.826], ["O", "2i", 0.3203, 0.1855, 0.9679], ["O", "2i", 0.3497, 0.2445, 0.3265], ["O", "2i", 0.3693, 0.5041, 0.2663], ["O", "2i", 0.4913, 0.0956, 0.8396], ["N", "2i", 0.0972, 0.7116, 0.4243], ["N", "2i", 0.1538, 0.4551, 0.729], ["N", "2i", 0.2896, 0.3436, 0.2528], ["N", "2i", 0.3447, 0.075, 0.8762], ["H", "2i", 0.0174, 0.1597, 0.4255], ["H", "2i", 0.1051, 0.5416, 0.2327], ["H", "2i", 0.2031, 0.6382, 0.921], ["H", "2i", 0.3171, 0.8499, 0.605], ["H", "2i", 0.3425, 0.3783, 0.6215], ["H", "2i", 0.3407, 0.5097, 0.9441], ["H", "2i", 0.3311, 0.9274, 0.41], ["H", "2i", 0.3682, 0.7317, 0.4528], ["H", "2i", 0.3857, 0.6796, 0.8124]], "relaxed_in": "r²SCAN+rVV10", "starting_structure": "a measured one from the Crystallography Open Database"}, "values": {"sites": {"U": {"Vzz_1e21_V_per_m2": 106, "asymmetry": 0.13, "Vzz_axis": "towards a neighbouring O"}, "C1": {"Vzz_1e21_V_per_m2": -2.53, "asymmetry": 0.37}, "C2": {"Vzz_1e21_V_per_m2": -3.05, "asymmetry": 0.16}, "C3": {"Vzz_1e21_V_per_m2": -3.3, "asymmetry": 0.07}, "C4": {"Vzz_1e21_V_per_m2": 4.39, "asymmetry": 0.01}, "C5": {"Vzz_1e21_V_per_m2": 4.45, "asymmetry": 0.03}, "O1": {"Vzz_1e21_V_per_m2": -0.48, "asymmetry": 0.44, "isotope": "17O", "quadrupole_coupling_size_MHz": 0.299, "highest_NQR_line_MHz": 0.087}, "O2": {"Vzz_1e21_V_per_m2": 22.2, "asymmetry": 0.51, "isotope": "17O", "quadrupole_coupling_size_MHz": 13.7, "highest_NQR_line_MHz": 3.94}, "O3": {"Vzz_1e21_V_per_m2": 20.8, "asymmetry": 0.5, "isotope": "17O", "quadrupole_coupling_size_MHz": 12.9, "highest_NQR_line_MHz": 3.69}, "O4": {"Vzz_1e21_V_per_m2": 20.6, "asymmetry": 0.54, "isotope": "17O", "quadrupole_coupling_size_MHz": 12.7, "highest_NQR_line_MHz": 3.63}, "O5": {"Vzz_1e21_V_per_m2": -21.1, "asymmetry": 0.91, "isotope": "17O", "quadrupole_coupling_size_MHz": 13.0, "highest_NQR_line_MHz": 3.5}, "O6": {"Vzz_1e21_V_per_m2": -20.6, "asymmetry": 0.97, "isotope": "17O", "quadrupole_coupling_size_MHz": 12.8, "highest_NQR_line_MHz": 3.4}, "O7": {"Vzz_1e21_V_per_m2": -20.7, "asymmetry": 0.82, "isotope": "17O", "quadrupole_coupling_size_MHz": 12.8, "highest_NQR_line_MHz": 3.49}, "N1": {"Vzz_1e21_V_per_m2": -4.15, "asymmetry": 0.05, "isotope": "14N", "quadrupole_coupling_size_MHz": 2.05, "highest_NQR_line_MHz": 1.57}, "N2": {"Vzz_1e21_V_per_m2": -3.88, "asymmetry": 0.05, "isotope": "14N", "quadrupole_coupling_size_MHz": 1.92, "highest_NQR_line_MHz": 1.46}, "N3": {"Vzz_1e21_V_per_m2": 0.96, "asymmetry": 0.35, "isotope": "14N", "quadrupole_coupling_size_MHz": 0.473, "highest_NQR_line_MHz": 0.396}, "N4": {"Vzz_1e21_V_per_m2": 0.63, "asymmetry": 0.4, "isotope": "14N", "quadrupole_coupling_size_MHz": 0.312, "highest_NQR_line_MHz": 0.265}, "H1": {"Vzz_1e21_V_per_m2": 2.8, "asymmetry": 0.09, "isotope": "2H", "quadrupole_coupling_size_MHz": 0.194, "highest_NQR_line_MHz": 0.15}, "H2": {"Vzz_1e21_V_per_m2": 2.62, "asymmetry": 0.1, "isotope": "2H", "quadrupole_coupling_size_MHz": 0.181, "highest_NQR_line_MHz": 0.14}, "H3": {"Vzz_1e21_V_per_m2": 2.67, "asymmetry": 0.1, "isotope": "2H", "quadrupole_coupling_size_MHz": 0.185, "highest_NQR_line_MHz": 0.143}, "H4": {"Vzz_1e21_V_per_m2": 2.62, "asymmetry": 0.08, "isotope": "2H", "quadrupole_coupling_size_MHz": 0.181, "highest_NQR_line_MHz": 0.139}, "H5": {"Vzz_1e21_V_per_m2": 2.66, "asymmetry": 0.09, "isotope": "2H", "quadrupole_coupling_size_MHz": 0.184, "highest_NQR_line_MHz": 0.142}, "H6": {"Vzz_1e21_V_per_m2": 2.65, "asymmetry": 0.08, "isotope": "2H", "quadrupole_coupling_size_MHz": 0.183, "highest_NQR_line_MHz": 0.141}, "H7": {"Vzz_1e21_V_per_m2": 2.57, "asymmetry": 0.09, "isotope": "2H", "quadrupole_coupling_size_MHz": 0.178, "highest_NQR_line_MHz": 0.137}, "H8": {"Vzz_1e21_V_per_m2": 2.62, "asymmetry": 0.1, "isotope": "2H", "quadrupole_coupling_size_MHz": 0.181, "highest_NQR_line_MHz": 0.14}, "H9": {"Vzz_1e21_V_per_m2": 2.61, "asymmetry": 0.08, "isotope": "2H", "quadrupole_coupling_size_MHz": 0.181, "highest_NQR_line_MHz": 0.139}}}, "ground_state": {"method": "r²SCAN+rVV10", "program": "dft", "energy_above_hull_meV_per_atom": 487, "magnetic_order": "none"}, "notes_on_the_results": {"notes": ["Where the asymmetry is near 1, Vzz's sign and axis say little."]}, "run_times": {"this_property": ["r²SCAN+rVV10 single point with electric field gradients (51 atoms, 96 k-points, 800 eV cutoff): 2.1 min on 16 vCPUs (AMD EPYC)."]}}